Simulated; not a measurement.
{"formula": "AgCrSnSe2S2", "space_group": "Imm2", "property": "magnetic ordering temperature, exchange couplings and magnons", "method": {"name": "r²SCAN fit to collinear orders' energies, with a classical Monte Carlo", "program": "The DFT code and UppASD 6.0.2", "known_error": "On insulators in our tests, it came within a quarter of the measured ordering temperature for 8 of 17, and was mostly too high."}, "notes": ["The couplings are from the energies of collinear orders, with the relaxed crystal held. 10 runs were made, in cells of up to 28 atoms. The k-meshes have 32 to 64 points.", "The magnons are from linear spin-wave theory without anisotropy.", "The Curie–Weiss temperature is much rougher than an ordering temperature, and can have the wrong sign where couplings compete.", "A coupling's neighbours are the number of such pairs that an atom of its first site has, on average.", "With the same couplings, quantum spins S would have mean-field and Curie–Weiss temperatures (S + 1)/S times as large as these classical ones.", "For Cr, Mn, Fe and Ni, r²SCAN's couplings are about 1.2 to 2.2 times too strong (judging by Alaei et al., arXiv:2504.15764). Classical spins order too low, which partly hides that in the temperature.", "The values leave out spin–orbit coupling.", "The remaining notes are on the crystal's structure and ground state.", "r²SCAN can choose the wrong magnetic order, or give one to a crystal that really has none."], "caution": "Some of these results are doubtful; see the notes after them.", "structure": {"cell": {"a": 7.512, "b": 7.753, "c": 10.698}, "sites": [["Ag", "2a", 0, 0, 0], ["Ag", "2b", 0, 0.5, 0.2834], ["Cr", "4c", 0.2411, 0, 0.3981], ["Sn", "4d", 0, 0.2444, 0.6402], ["Se", "4c", 0.2554, 0, 0.1595], ["Se", "4d", 0, 0.2854, 0.8897], ["S", "4c", 0.2367, 0, 0.6271], ["S", "4d", 0, 0.2139, 0.4013]], "relaxed_in": "r²SCAN", "starting_structure": "a calculated one from the Materials Project"}, "values": {"neel_temperature_K": 92, "mean_field_temperature_K": 141, "curie_weiss_temperature_K": 30, "model_keeps_the_order": true, "magnon_bandwidth_meV": 39, "fastest_magnon_speed_km_per_s": 7.7, "slowest_magnon_speed_km_per_s": 5.6, "mean_spins_with_what_they_induce_μB": {"Cr": 3.0}, "chief_couplings": [{"pair": "Cr–Cr", "distance_Å": 3.62, "neighbours": 1, "spins": "parallel", "J_meV": 9.1}, {"pair": "Cr–Cr", "distance_Å": 3.89, "neighbours": 1, "spins": "parallel", "J_meV": 13.1}, {"pair": "Cr–Cr", "distance_Å": 6.61, "neighbours": 4, "spins": "opposed", "J_meV": -3.6}]}, "ground_state": {"method": "r²SCAN", "program": "dft", "energy_above_hull_meV_per_atom": 12, "magnetic_order": "antiferromagnetic"}, "notes_on_the_results": {"notes": ["They are fitted to E = −Σ J e·e over pairs of unit vectors, so a positive J favours parallel spins. There are 3 couplings, out to 6.6 Å, which take in those of longer bonds. The fit misses the energies by 1.6 meV per spin, where those energies span 37 meV per spin. So large a misfit could hide weak couplings that matter, so the results are rough.", "All of one atom's couplings add up to: Cr +36.4 meV. In such a sum each counts as positive where it favours this order. In the model, parallel spins lie 14 meV per spin above this order, with the structure held.", "In the model this order is stable against every small turn, so no spiral, canting or other order lies lower.", "The remaining notes are on the crystal's structure and ground state.", "Without a U, the gap in r²SCAN of a compound with moments on an open d shell can be several times too narrow."]}, "run_times": {"this_property": ["r²SCAN single point, 9 runs (spin-polarised): from 19 s (14 atoms, 4×4×4 k-mesh) to 68 s (28 atoms, 36 k-points) on 16 vCPUs (AMD EPYC), summing to 6.3 min.", "r²SCAN single point (14 atoms, 4×4×4 k-mesh, spin-polarised): 34 s on 4 vCPUs (AMD EPYC).", "UppASD, classical Heisenberg Monte Carlo temperature scan with the model's ground state and spin waves (4 spins and 12 couplings per cell, supercells of some thousands of spins): 29 s on 16 vCPUs (AMD EPYC).", "Together these used 1.8 vCPU-hours."]}}